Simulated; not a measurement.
{"fragment": "Ru(C2H5)Cp", "formula": "RuC7H10", "abbreviations": {"Cp": "cyclopentadienyl, C5H5"}, "face": "Ru(10-11)", "about": "Part of a network of reactions for the thermal atomic layer deposition of Ru on itself. The slab was cut from the crystal at rev-vdW-DF2's lattice (a = 2.711, c = 4.276 Å), and is 6.5 Å thick, with its lowest 50% of atoms held. In rev-vdW-DF2 its surface energy is 10% above that of the lowest face that was tried, (0001). In rev-vdW-DF2's tests of this slab with Cl, CO and an adatom, a finer k-mesh than the energies' moved an energy of adsorption by up to 0.02 eV (1.0%), a wider cell (where the site was the same) by 0.008 eV (0.4%), and more held layers by 0.09 eV (4.8%), where the percentages are of those energies' mean size.", "method": "Plane-wave PAW DFT. rev-vdW-DF2 made the structures and vibrations, from starts that learned potentials proposed, and r²SCAN+rVV10, optB88-vdW and RPBE are single points on those structures. optB88-vdW is close kin to rev-vdW-DF2, so their agreement shows little, and RPBE has no dispersion, so it binds large fragments too weakly. A star marks what is adsorbed. Each fragment is alone in its cell on a clean face, where a film that grows is crowded and rough. Energies are electronic, with no zero-point energy unless they say so. The slab is Ru56, with its lowest 28 atoms held, in a cell of 0.93 nm² by 25 Å, with a dipole correction. Its k-mesh is 2×2 shifted for structures and 3×3 for energies, which are extrapolated from a Gaussian smearing of 0.2 eV. Each energy had a search for lower electronic states. rev-vdW-DF2's also tested for a magnet, and the other methods have spin only where it found one. Free molecules and solids were relaxed in rev-vdW-DF2 too, in cells and meshes of their own, and each method has one cutoff for them and the slab. Atoms count as bonded within 1.22 times the sum of their covalent radii plus 0.1 Å, and hollows of different stacking aren't told apart. Wavenumbers are with the slab held still, so by the reduced mass the stretch of a bond to one of its atoms is too low, by up to about half where that atom is much the lighter.", "search": "The learned potential PET-MAD relaxed 112 starts, which were made by docking it at random sites. It then tried 96 changes to the lowest. Another learned potential relaxed 144 more starts. DFT relaxed 5 of the proposed structures.", "known_errors": ["Against 9 binding energies of H, O and small molecules on Ru, Rh and Ir, derived from measurements, the mean absolute error was 0.33 eV (29% of the mean size) in rev-vdW-DF2, 0.49 (43%) in r²SCAN+rVV10, 0.33 (29%) in optB88-vdW and 0.29 (25%) in RPBE. In rev-vdW-DF2, all of them were too strong. RPBE's error is mostly that of NH₃ and two alkanes, which it binds too weakly or not at all. In rev-vdW-DF2, 7 differences between them of over 0.2 eV (0.61 on average) were 25% off, and 100% had the right sign. So rev-vdW-DF2 missed our pass mark (0.2 eV and 25%, with differences under 50% off and 85% right in sign). Trends between faces are barely tested. No measured case had a halogen, a precursor or a large ligand, or was on Mo or a compound.", "In all 26 whole reactions that were checked against tabulated enthalpies (of metal halides, carbonyls and RuO₄), all four methods put the way from the gaseous precursor to the film too far uphill, by a mean 1.6 to 1.9 eV a molecule (47% to 57% of the mean size). Their spread doesn't show this error, and how it's shared among the steps is unknown.", "A random 75 early fragments were searched again, about three times as hard and from another seed. In rev-vdW-DF2 that found a state over 0.1 eV lower (3% of a mean formation energy) in 6 of them, by at most 0.8 eV. The larger ones among them had had about 50 to 65 starts on PET-MAD, where later ones have 112."], "first_starts_that_became_something_else_on_PET-MAD": {"Ru(Cp)* + C2H5*": 6, "Ru(cyclo[CCCHCHCH])(C2H5)* + 2 H*": 1, "Ru(CHCHCHCHCH)(C2H5)*": 1}, "formation_energy_eV": {"reaction": "Ru(solid) + 7 CH4(g) → Ru(C2H5)(Cp)* + 9 H2(g)", "rev-vdW-DF2": 5.27, "r²SCAN+rVV10": 5.73, "optB88-vdW": 5.34, "RPBE": 7.97, "range": "2.70 eV, 44% of their mean size (0.46 eV without RPBE)", "signs": "agree"}, "in_rev-vdW-DF2": {"bonded": "Ru to 5 Ru; C to 1 Ru (×4)", "bonds_to_the_slab_Å": {"Ru1–Ru(s)": [2.36, 2.36, 2.86, 2.87, 2.92], "C9–Ru(s)": [2.16], "C13–Ru(s)": [2.16], "C15–Ru(s)": [2.27], "C17–Ru(s)": [2.27]}, "own_bonds_Å": {"Ru1–C2": 2.11, "C2–C5": 1.53, "Ru1–C11": 2.25, "C9–C11": 1.47, "C11–C13": 1.47, "C13–C15": 1.47, "C9–C17": 1.47, "C15–C17": 1.44}, "bader_charge_e": -0.51, "bader_charges_e": {"Ru1": 0.23, "C2": -0.21, "C5": 0.02, "C9": -0.12, "C11": -0.2, "C13": -0.12, "C15": -0.13, "C17": -0.13}, "work_function_eV": {"clean": 5.2, "with_it": 4.01}, "d_band_centre_of_the_bonded_atoms_when_clean_eV": -1.38, "largest_move_of_a_slab_atom_Å": 0.19, "wavenumbers_cm-1": "49 55 74 92 110 139 151 154 179 208 244 302 312 371 460 530 558 584 730 739 742 752 757 858 861 880 889 931 936 966 978 990 1031 1149 1171 1183 1242 1266 1299 1331 1344 1350 1424 1427 2564 2728 2894 2909 2952 2972 3055 3057 3072 3084", "poses_and_their_eV_above_it_on_the_structures_mesh": [["Ru to 5 Ru; C to 1 Ru (×4)", 0.0], ["Ru to 4 Ru; C to 1 Ru; H to 1 Ru", 0.46], ["Ru to 4 Ru; C to 1 Ru; H to 1 Ru", 0.47], ["Ru to 4 Ru; C to 1 Ru (×3); H to 1 Ru; C to 2 Ru", 0.58], ["Ru to 3 Ru; C to 1 Ru; H to 1 Ru", 0.77]], "structure_Å": "Ru1 0.00 0.00 1.46; C2 1.74 0.07 2.65; H3 1.66 -0.84 3.27; H4 2.74 -0.07 2.14; C5 1.80 1.34 3.49; H6 2.62 1.29 4.23; H7 0.87 1.52 4.04; H8 1.97 2.23 2.85; C9 -2.90 1.16 2.15; H10 -2.70 2.09 2.70; C11 -2.07 -0.04 2.33; H12 -1.32 -0.05 3.16; C13 -2.92 -1.22 2.15; H14 -2.73 -2.15 2.68; C15 -4.30 -0.74 1.95; H16 -5.16 -1.34 2.23; C17 -4.29 0.70 1.95; H18 -5.14 1.32 2.24; Ru(s) 0.43 -1.52 -0.30; Ru(s) 0.43 1.50 -0.31; Ru(s) 2.57 0.00 0.07; Ru(s) -2.12 -1.43 0.15; Ru(s) -2.12 1.41 0.15; Ru(s) -4.46 -0.01 -0.19"}, "notes_on_the_results": {"doubts": ["It has a ring that lies on the slab, and holds its Ru by only one carbon, so it's well on the way to splitting."]}, "run_times": ["a search for a fragment's poses with the learned potential PET-MAD (74 atoms): 575 s on 16 vCPUs (Intel Xeon).", "relaxations with a learned potential, and not DFT (74 atoms): 29 s on one shared H100.", "rev-vdW-DF2 relaxation of a slab, 6 runs (56 to 74 atoms): 27 to 610 s each on 16 vCPUs (AMD EPYC, Intel Xeon).", "rev-vdW-DF2 single point on a slab, with a search for lower electronic states, 3 runs (56 to 74 atoms): 19 to 456 s each on 16 vCPUs (AMD EPYC).", "r²SCAN+rVV10 single point on a slab, with a search for lower electronic states, 2 runs (56 to 74 atoms): 107 to 323 s each on 16 vCPUs (AMD EPYC, Intel Xeon).", "optB88-vdW single point on a slab, with a search for lower electronic states, 2 runs (56 to 74 atoms): 68 to 164 s each on 16 vCPUs (Intel Xeon).", "RPBE single point on a slab, with a search for lower electronic states, 2 runs (56 to 74 atoms): 29 to 43 s each on 16 vCPUs (AMD EPYC).", "rev-vdW-DF2 force constants of an adsorbate by finite differences in the DFT code, 3 runs (74 atoms): 738 to 1,277 s each on 16 vCPUs (AMD EPYC, Intel Xeon)."]}